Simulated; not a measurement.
{"formula": "Rb3AlCl6", "space_group": "P2_1/c", "property": "electric field gradients and quadrupole couplings", "method": {"name": "r²SCAN+rVV10", "program": "dft", "known_error": "In our tests on 74 crystals, 83 quadrupole couplings of various elements lay typically 10% from the measured ones, and within 25% four times in five, though small ones can be far off."}, "notes": ["The gradients are for atoms at rest. Vzz is the tensor's principal value of largest size. A coupling is the size of eQVzz/h, for the isotope's tabulated quadrupole moment Q (Stone, IAEA, INDC(NDS)-0833, 2021). A site's number counts its element's sites in the structure's order.", "The remaining notes are on the crystal's structure and ground state.", "The gap of a halide in r²SCAN+rVV10 is typically 25 to 35% too narrow, by our tests."], "values": {"sites": {"Rb1": {"Vzz_1e21_V_per_m2": 0.86, "asymmetry": 0.66, "isotope": "87Rb", "quadrupole_coupling_size_MHz": 2.76, "highest_NQR_line_MHz": 1.48}, "Rb2": {"Vzz_1e21_V_per_m2": -2.25, "asymmetry": 0.05, "isotope": "87Rb", "quadrupole_coupling_size_MHz": 7.25, "highest_NQR_line_MHz": 3.63}, "Al": {"Vzz_1e21_V_per_m2": 0.25, "asymmetry": 0.58, "isotope": "27Al", "quadrupole_coupling_size_MHz": 0.89, "highest_NQR_line_MHz": 0.252}, "Cl1": {"Vzz_1e21_V_per_m2": 10.5, "asymmetry": 0.07, "Vzz_axis": "towards a neighbouring Al", "isotope": "35Cl", "quadrupole_coupling_size_MHz": 20.8, "highest_NQR_line_MHz": 10.4}, "Cl2": {"Vzz_1e21_V_per_m2": 10.3, "asymmetry": 0.1, "Vzz_axis": "towards a neighbouring Al", "isotope": "35Cl", "quadrupole_coupling_size_MHz": 20.3, "highest_NQR_line_MHz": 10.2}, "Cl3": {"Vzz_1e21_V_per_m2": 10.4, "asymmetry": 0.15, "Vzz_axis": "towards a neighbouring Al", "isotope": "35Cl", "quadrupole_coupling_size_MHz": 20.5, "highest_NQR_line_MHz": 10.3}}}, "structure": {"cell": {"a": 7.296, "b": 7.681, "c": 12.832, "beta": 124.59}, "sites": [["Rb", "2a", 0, 0, 0], ["Rb", "4e", 0.2742, 0.0666, 0.7529], ["Al", "2d", 0.5, 0, 0.5], ["Cl", "4e", 0.2045, 0.0214, 0.2881], ["Cl", "4e", 0.2752, 0.662, 0.0401], ["Cl", "4e", 0.3869, 0.2408, 0.0452]], "relaxed_in": "r²SCAN+rVV10", "starting_structure": "a calculated one from the Alexandria database"}, "ground_state": {"method": "r²SCAN+rVV10", "program": "dft", "energy_above_hull_meV_per_atom": 26, "magnetic_order": "none"}, "notes_on_the_results": {"notes": ["By Löwdin's projections, Cl1's p orbital along the axis of Vzz holds 1.74 electrons, and the two across it 1.94 each on average; Cl2's p orbital along the axis of Vzz holds 1.74 electrons, and the two across it 1.94 each on average; Cl3's p orbital along the axis of Vzz holds 1.74 electrons, and the two across it 1.94 each on average. These counts move charge from anions to cations, so they compare only between sites with like neighbours, and to about 0.03 electron. In our tests such counts followed large changes of a gradient, but not always those of about 10%."]}, "run_times": {"this_property": ["r²SCAN+rVV10 single point with electric field gradients (20 atoms, 72 k-points): 6 s on 16 vCPUs (AMD EPYC).", "r²SCAN+rVV10 single point (20 atoms, 72 k-points): 33 s on 16 vCPUs (Intel Xeon).", "Together these used 10 vCPU-minutes."]}}